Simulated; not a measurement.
{"formula": "FeRh2Zn", "space_group": "P4/mmm", "property": "magnetic ground state among collinear orders", "method": {"name": "r²SCAN", "program": "dft", "known_error": "On metals of V to Ni other than oxides and halides in our tests, it told rightly whether a magnet has a net moment or is an antiferromagnet in 82 of 96, made strong magnets' net moments 14% too large on average, and gave moments to 13 of 22 that have no magnetic order. Its competing phases and elements may have used any of our builds. Put on one zero, their energies agreed within 0.13 meV per atom in nine of ten, but about one magnetic run in fifty ended in another state."}, "notes": ["The moments are spins alone, and a site's is that within a sphere whose radius is about 0.4 of its atom's shortest bond.", "r²SCAN puts the magnetic metals Cr, Fe and Co too low in energy beside many of their compounds, so one that has been made can seem unstable, most of all where that element is among its competing phases.", "Plain r²SCAN's moments in the antiferromagnetic metals that we tested were about right where the measured ones are large, but 1 to 2 μB too high where those are about 2 μB or less. Plain r²SCAN also gives moments, small or large, to many metals that have no magnetic order."], "caution": "Some of these results are doubtful; see the notes after them.", "structure": {"cell": {"a": 4.189, "c": 3.018}, "sites": [["Fe", "1a", 0, 0, 0], ["Rh", "2e", 0, 0.5, 0.5], ["Zn", "1c", 0.5, 0.5, 0]], "relaxed_in": "r²SCAN", "starting_structure": "a calculated one from the Open Quantum Materials Database"}, "values": {"magnetic_order": "antiferromagnetic", "kind_of_order_is_decided_in_this_method": true, "net_moment_μB_per_formula_unit": 0.0, "site_moments_μB": {"Fe": [3.46, -3.46]}, "list_of_orders": [{"order": "the ground state's order (spins opposed in none of the Fe–Fe pairs at 3.00 Å and all at 4.21 Å)", "energy_meV_per_magnetic_atom": -9.5}, {"order": "parallel spins", "energy_meV_per_magnetic_atom": 0}, {"order": "spins opposed in all of the Fe–Fe pairs at 3.00 Å and none at 4.21 Å", "energy_meV_per_magnetic_atom": 6.8}, {"order": "spins opposed in half of the Fe–Fe pairs at 3.00 Å and none at 4.21 Å", "energy_meV_per_magnetic_atom": 12.4}]}, "ground_state": {"method": "r²SCAN", "program": "dft", "energy_above_hull_meV_per_atom": 43}, "notes_on_the_results": {"notes": ["By their coarse meshes of k-points, the list's energies can be several meV off.", "The crystal lies 43 meV per atom above another structure of this formula, one from the Materials Project in space group Fm-3m.", "Spins are parallel out to 3.02 Å, and opposed in all of the Fe–Fe pairs at 4.19 Å and in all at 5.16 Å. The spins form alternating (110) layers, 3.0 Å apart.", "This is the lowest state found from 11 collinear starts. The list's distances and energies, per Fe, are from rougher runs with fewer k-points, on the structure relaxed from parallel spins. With the two compared states relaxed and with the full k-points, this state lies 6.7 meV per Fe below parallel spins. The list leaves out further states, from +94 up."]}}